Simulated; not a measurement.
{"molecule": "RuH2(PF3)4", "what": "The cross section and rate for the ionisation of dihydridotetrakis(trifluorophosphine)ruthenium by electrons, with its polarisability, in the gas", "formula": "H2F12P4Ru", "ligands": {"PF3": "trifluorophosphine"}, "about": "Each species is calculated as one molecule in vacuum, in its lowest form found. Molecules are chosen to fill series, and some have never been made.", "series": ["The ions of RuHₙ(PF3)4, in the gas", "The ions of RuH2(PF3)ₙ, in the gas"], "method": {"structure": "The lowest form found of the neutral, a singlet, from starts that the learned potential OrbMol-v2 proposed. It was relaxed in ωB97X-D3(BJ), in PySCF.", "cross_section": "The binary-encounter-Bethe (BEB) model of Kim and Rudd (Phys. Rev. A 50, 3954), a formula with no fitted constant, on the binding and kinetic energies of Hartree–Fock orbitals from PySCF 2.15.1. Those are in def2-TZVP. The level with the largest share (78%) of the orbital that ωB97X-D3(BJ)'s ion lacks is moved to ωB97M-V's vertical ionisation energy, as is any that lies above that, and the others keep Hartree–Fock's energies, which are often too deep. The rates depend strongly on those levels, so they're rougher than the peak. It's the total over all the ions that a collision gives, but leaves out excitation followed by autoionisation. Orbitals of like energies are listed together. Atoms beyond Ne have that basis uncontracted, and SBKJC core potentials, after Huo and Kim (Chem. Phys. Lett. 319, 576). Ionisation from those cores is left out.", "on_G₀W₀'s_levels": "The same sum, on ωB97X-D3(BJ)'s orbitals in that basis, with their binding energies from PySCF's G₀W₀ (density-fitted, by analytic continuation), and with no level moved. Each estimates a band of the photoelectron spectrum, without spin–orbit coupling, though beyond about 20 eV a real band often breaks up into satellites. Levels that DFT puts deeper than 40 eV only keep DFT's energies, and are marked so. A level's make-up is Löwdin's, in the free atoms' orbitals.", "dipole_and_polarisability": "ωB97M-V without its VV10 term, in PySCF, with all electrons in x2c-TZVPPall and diffuse functions. The polarisability is the electronic part alone, from the dipole in small static fields."}, "checks_against_measurements": ["On 1 measured peak cross section of a transition metal's compound, BEB on Hartree–Fock's levels is off by 0.30 Å² (2.0%), but that is too few to judge. BEB on G₀W₀'s levels is off by 9.7%.", "The rates, and the cross sections away from the peak, aren't checked.", "On 23 measured first photoelectron bands of transition metals' compounds (mostly closed shells), G₀W₀ is off by a mean of 0.25 eV (2.6%) and at most 0.7 eV, which passes the limit of 5% that was set beforehand. Their deeper levels aren't checked.", "On 16 measured polarisabilities (of hydrides, halides, three metallocenes and OsO4), ωB97M-V is off by a mean of 0.31 Å³ (3.6%), which passes the limit of 6% that was set beforehand, as do its trends. It had no case like this one, so this counts as unchecked."], "doubts": ["Some of these results are doubtful; see the notes after them."], "vertical_ionisation_energy_eV": {"ωB97M-V": 10.36, "PBE0-D3(BJ)": 10.28, "r²SCAN-D4": 10.13, "B2GP-PLYP-D3(BJ)": 10.71}, "Hartree–Fock_orbitals_[binding_eV,kinetic_eV,electrons]": [[12.0, 48.6, 2, "moved to the ionisation energy"], [12.1, 36.4, 2], [12.3, 32.1, 2], [12.8, 58.1, 4], [14.5, 51.5, 2], [15.8, 48.5, 4], [16.9, 49.3, 2], [18.9, 90.6, 14], [19.3, 87.7, 10], [20.4, 81.7, 16], [21.7, 69.5, 6], [22.3, 70.9, 6], [22.3, 74.7, 12], [25.8, 63.0, 8], [45.3, 104.6, 16], [46.8, 92.5, 8], [61.5, 59.5, 6], [88.9, 37.2, 2], [717.4, 1013.4, 24]], "BEB_cross_section_Å²": {"12 eV": 0.155, "15 eV": 1.13, "20 eV": 3.43, "30 eV": 10.5, "50 eV": 18.8, "70 eV": 22.3, "100 eV": 23.9, "200 eV": 21.9, "500 eV": 14.4, "1000 eV": 9.16}, "its_peak": {"eV": 111, "Å²": 24.0}, "BEB_rate_coefficient_for_Maxwellian_electrons_m³_per_s": {"kT = 2 eV": {"value": 1.7e-16, "with_the_methods'_highest_and_lowest_ionisation_energies": [1.5e-16, 1.8e-16]}, "kT = 3 eV": {"value": 1.7e-15, "with_the_methods'_highest_and_lowest_ionisation_energies": [1.6e-15, 1.8e-15]}, "kT = 5 eV": {"value": 1.5e-14, "with_the_methods'_highest_and_lowest_ionisation_energies": [1.4e-14, 1.5e-14]}, "kT = 10 eV": {"value": 1e-13, "with_the_methods'_highest_and_lowest_ionisation_energies": [1e-13, 1e-13]}}, "on_G₀W₀'s_levels": {"G₀W₀_levels_[binding_eV,kinetic_eV,electrons,make-up]": [[10.5, 54.6, 4, "56% Ru 4d"], [10.9, 57.4, 2, "75% Ru 4d"], [11.2, 42.5, 4, "34% H 1s, 24% Ru 4d"], [12.8, 57.8, 2, "31% F 2p, 28% Ru 4d"], [14.2, 55.6, 4, "43% Ru 4d, 30% F 2p"], [14.9, 61.0, 2, "55% F 2p"], [16.2, 92.9, 10, "100% F 2p"], [16.7, 88.1, 14, "96% F 2p"], [17.8, 81.8, 16, "98% F 2p"], [18.9, 64.6, 6, "75% F 2p"], [19.7, 75.1, 8, "82% F 2p"], [19.8, 71.4, 10, "78% F 2p"], [22.9, 62.8, 8, "56% F 2p, 25% P 3s"], [38.7, 105.3, 16, "88% F 2s"], [40.2, 89.9, 8, "75% F 2s"], [54.3, 59.9, 6, "98% Ru 4p", "DFT's"], [77.8, 37.4, 2, "94% Ru 4s", "DFT's"], [675.4, 1012.8, 24, "100% F 1s", "DFT's"]], "BEB_cross_section_Å²": {"12 eV": 0.471, "15 eV": 1.9, "20 eV": 5.74, "30 eV": 14.7, "50 eV": 24.1, "70 eV": 27.8, "100 eV": 29.3, "200 eV": 26.2, "500 eV": 17.0, "1000 eV": 10.7}, "its_peak": {"eV": 104, "Å²": 29.3}, "BEB_rate_coefficient_for_Maxwellian_electrons_m³_per_s": {"kT = 2 eV": 3e-16, "kT = 3 eV": 2.9e-15, "kT = 5 eV": 2.3e-14, "kT = 10 eV": 1.4e-13}, "agreement": "Its first level, at 10.40 eV, is within 1% of ωB97M-V's vertical ionisation energy without its spin–orbit shift. Its peak is 22% above that on Hartree–Fock's levels, and its rate at kT = 3 eV is 68% above theirs."}, "in_ωB97M-V": {"dipole_moment_D": 0.02, "mean_polarisability_Å³": 19.2}, "atoms_in_ωB97X-D3(BJ)_Å": "Ru 0.000 0.000 0.000; H -1.110 -0.166 -1.184; H 0.814 0.921 -1.075; F -1.452 2.670 -1.056; P -1.126 1.874 0.235; F -2.561 1.836 0.846; F -0.546 3.047 1.084; F -1.830 -0.690 2.633; P -1.232 -1.291 1.322; F -2.533 -1.937 0.759; F -0.596 -2.578 1.940; F 0.847 -1.422 -2.758; P 0.935 -1.580 -1.216; F 2.463 -1.866 -1.108; F 0.416 -3.047 -1.109; F 2.392 1.749 1.383; P 1.614 0.401 1.474; F 1.261 0.455 2.996; F 2.841 -0.558 1.570", "notes_on_the_results": {"doubts": ["In B2GP-PLYP-D3(BJ), RuH2(PF3)4⁺ at the neutral's structure slid away from the electronic state that it started in."]}, "run_times": ["ωB97X-D3(BJ) relaxations of a neutral species, with its vibrations, and its single points in four functionals and with spin–orbit coupling, and its ions at that structure, its Hartree–Fock orbitals and its dipole in small fields, in PySCF (19 atoms): 4,665 s on 16 vCPUs (AMD EPYC).", "ωB97X-D3(BJ) single points of a neutral and its cation, with the neutral's Hartree–Fock orbitals and G0W0 levels, in PySCF (19 atoms): 851 s on 32 vCPUs (Intel Xeon)."]}